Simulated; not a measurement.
{"molecule": "MoO2HCl", "what": "The cross section and rate for the ionisation of chlorohydridodioxomolybdenum by electrons, with its polarisability, in the gas", "formula": "HClMoO2", "about": "Each species is calculated as one molecule in vacuum, in its lowest form found. Molecules are chosen to fill series, and some have never been made.", "series": ["The ions of MoO2ClX, in the gas", "The ions of MoOₙHCl, in the gas"], "method": {"structure": "The lowest form found of the neutral, a singlet, from starts that the learned potential OrbMol-v2 proposed. It was relaxed in ωB97X-D3(BJ), in PySCF.", "cross_section": "The binary-encounter-Bethe (BEB) model of Kim and Rudd (Phys. Rev. A 50, 3954), a formula with no fitted constant, on the binding and kinetic energies of Hartree–Fock orbitals from PySCF 2.15.1. Those are in def2-TZVP. The level with the largest share (85%) of the orbital that ωB97X-D3(BJ)'s ion lacks is moved to ωB97M-V's vertical ionisation energy, as is any that lies above that, and the others keep Hartree–Fock's energies, which are often too deep. The rates depend strongly on those levels, so they're rougher than the peak. It's the total over all the ions that a collision gives, but leaves out excitation followed by autoionisation. Orbitals of like energies are listed together. Atoms beyond Ne have that basis uncontracted, and SBKJC core potentials, after Huo and Kim (Chem. Phys. Lett. 319, 576). Ionisation from those cores is left out.", "on_G₀W₀'s_levels": "The same sum, on ωB97X-D3(BJ)'s orbitals in that basis, with their binding energies from PySCF's G₀W₀ (density-fitted, by analytic continuation), and with no level moved. Each estimates a band of the photoelectron spectrum, without spin–orbit coupling, though beyond about 20 eV a real band often breaks up into satellites. Levels that DFT puts deeper than 40 eV only keep DFT's energies, and are marked so. A level's make-up is Löwdin's, in the free atoms' orbitals.", "dipole_and_polarisability": "ωB97M-V without its VV10 term, in PySCF, with all electrons in x2c-TZVPPall and diffuse functions. The polarisability is the electronic part alone, from the dipole in small static fields."}, "checks_against_measurements": ["On 1 measured peak cross section of a transition metal's compound, BEB on Hartree–Fock's levels is off by 0.30 Å² (2.0%), but that is too few to judge. BEB on G₀W₀'s levels is off by 9.7%.", "The rates, and the cross sections away from the peak, aren't checked.", "On 23 measured first photoelectron bands of transition metals' compounds (mostly closed shells), G₀W₀ is off by a mean of 0.25 eV (2.6%) and at most 0.7 eV, which passes the limit of 5% that was set beforehand. Their deeper levels aren't checked.", "On 16 measured polarisabilities (of hydrides, halides, three metallocenes and OsO4), ωB97M-V is off by a mean of 0.31 Å³ (3.6%), which passes the limit of 6% that was set beforehand, as do its trends. It had no case like this one, so this counts as unchecked."], "doubts": ["Some of these results are doubtful; see the notes after them."], "vertical_ionisation_energy_eV": {"ωB97M-V": 12.04, "PBE0-D3(BJ)": 11.85, "r²SCAN-D4": 11.74, "B2GP-PLYP-D3(BJ)": 12.54, "CCSD(T)": 12.16}, "Hartree–Fock_orbitals_[binding_eV,kinetic_eV,electrons]": [[13.6, 38.5, 2], [13.7, 30.1, 4], [14.1, 61.1, 2, "moved to the ionisation energy"], [14.7, 38.1, 2], [15.7, 46.1, 2], [16.1, 51.5, 2], [16.4, 44.4, 2], [17.4, 62.0, 2], [17.8, 54.7, 2], [30.4, 16.2, 2], [34.8, 83.2, 4], [55.6, 50.5, 4], [56.5, 49.6, 2], [87.2, 33.1, 2], [561.4, 794.7, 4]], "BEB_cross_section_Å²": {"15 eV": 0.428, "20 eV": 2.33, "30 eV": 5.4, "50 eV": 8.18, "70 eV": 9.06, "100 eV": 9.19, "200 eV": 7.74, "500 eV": 4.76, "1000 eV": 2.94}, "its_peak": {"eV": 88, "Å²": 9.23}, "BEB_rate_coefficient_for_Maxwellian_electrons_m³_per_s": {"kT = 2 eV": {"value": 6.6e-17, "with_the_methods'_highest_and_lowest_ionisation_energies": [6.1e-17, 7e-17]}, "kT = 3 eV": {"value": 8.6e-16, "with_the_methods'_highest_and_lowest_ionisation_energies": [8.1e-16, 8.9e-16]}, "kT = 5 eV": {"value": 7.8e-15, "with_the_methods'_highest_and_lowest_ionisation_energies": [7.6e-15, 8e-15]}, "kT = 10 eV": {"value": 5.1e-14, "with_the_methods'_highest_and_lowest_ionisation_energies": [5.1e-14, 5.2e-14]}}, "on_G₀W₀'s_levels": {"G₀W₀_levels_[binding_eV,kinetic_eV,electrons,make-up]": [[12.3, 57.6, 2, "77% O 2p, 22% Cl 3p"], [12.4, 43.3, 2, "47% O 2p, 31% Cl 3p"], [12.7, 27.9, 2, "52% Cl 3p, 25% H 1s"], [12.7, 39.2, 2, "64% Cl 3p, 34% O 2p"], [13.5, 41.1, 2, "41% O 2p, 37% Cl 3p"], [14.2, 46.8, 2, "34% O 2p, 31% Mo 4d"], [14.7, 54.9, 2, "59% O 2p, 36% Mo 4d"], [14.8, 44.5, 2, "36% Mo 4d, 31% O 2p"], [15.3, 60.1, 2, "55% O 2p, 29% Mo 4d"], [15.6, 53.1, 2, "54% O 2p, 35% Mo 4d"], [25.4, 16.5, 2, "90% Cl 3s"], [29.0, 84.8, 4, "81% O 2s"], [49.3, 50.0, 6, "95% Mo 4p", "DFT's"], [76.2, 33.1, 2, "95% Mo 4s", "DFT's"], [524.7, 793.9, 4, "100% O 1s", "DFT's"]], "BEB_cross_section_Å²": {"15 eV": 0.806, "20 eV": 3.25, "30 eV": 6.65, "50 eV": 9.66, "70 eV": 10.6, "100 eV": 10.6, "200 eV": 8.81, "500 eV": 5.37, "1000 eV": 3.3}, "its_peak": {"eV": 84, "Å²": 10.7}, "BEB_rate_coefficient_for_Maxwellian_electrons_m³_per_s": {"kT = 2 eV": 1.1e-16, "kT = 3 eV": 1.3e-15, "kT = 5 eV": 1.1e-14, "kT = 10 eV": 6.5e-14}, "agreement": "Its first level, at 12.28 eV, is 2% above ωB97M-V's vertical ionisation energy. Its peak is 16% above that on Hartree–Fock's levels, and its rate at kT = 3 eV is 50% above theirs."}, "in_ωB97M-V": {"dipole_moment_D": 1.48, "mean_polarisability_Å³": 8.71}, "atoms_in_ωB97X-D3(BJ)_Å": "Mo 0.000 0.000 0.000; O 0.555 -1.563 0.057; O 0.207 0.574 -1.543; H 1.129 0.877 0.924; Cl -2.076 0.270 0.810", "notes_on_the_results": {"doubts": ["In the reference determinant of B2GP-PLYP-D3(BJ), MoO2HCl⁺ at the neutral's structure is a mixture of spins (⟨S²⟩ is 0.96, against 0.75 for a pure doublet), which makes B2GP-PLYP-D3(BJ) less sure."]}, "run_times": ["ωB97X-D3(BJ) relaxations of a neutral species, with its vibrations, and its single points in four functionals and with spin–orbit coupling, and its ions at that structure, its Hartree–Fock orbitals and its dipole in small fields, in PySCF (5 atoms): 295 s on 4 vCPUs (Intel Xeon).", "ωB97X-D3(BJ) single points of a neutral and its cation, with the neutral's Hartree–Fock orbitals and G0W0 levels, in PySCF (5 atoms): 45 s on 4 vCPUs (Intel Xeon)."]}